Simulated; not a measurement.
{"formula": "BaPd5Al2", "space_group": "Immm", "property": "optical response and colour of a metal", "method": {"name": "r²SCAN", "program": "dft", "known_error": "In our tests on 21 metals, its reflectance near 633 nm missed the measured one by 4 percentage points in the median, but by 19 to 28 in copper, TiN and AuAl₂, and in an earlier test by 38 in VN."}, "notes": ["The spectrum is that of independent particles, without local fields or spin–orbit coupling. The free electrons' damping isn't calculated, but taken as 0.1 eV. The transitions between bands are smeared by 0.1 eV, and their lifetimes, which would smooth peaks and dips, are left out.", "A reflectance is a flat surface's at normal incidence, and the colour is that of its mirror reflection in daylight. They and ε are means over polarisations. The film is free-standing and has that mean ε, and the sunlight is AM1.5G. The sphere is far smaller than the wavelength, and a value for a range is a mean over photon energy. The dip is the lowest clear local minimum from 390 to 750 nm, and its place is only rough.", "The lowest plasmon is taken as the first energy at which ε₁ rises through zero with an ε₂ under 2, or under 5 if that zero is sharp."], "structure": {"cell": {"a": 4.007, "b": 7.019, "c": 10.517}, "sites": [["Ba", "2a", 0, 0, 0], ["Pd", "2d", 0.5, 0, 0.5], ["Pd", "8l", 0, 0.1951, 0.3474], ["Al", "4j", 0.5, 0, 0.2721]], "relaxed_in": "r²SCAN", "starting_structure": "a guess, made by putting other elements into a known structure and scaling its cell"}, "values": {"unscreened_plasma_energy_of_free_electrons_eV": 4.2, "least_unscreened_plasma_energy_over_polarisations_eV": 3.49, "polarisation_of_plasmon_and_onset": "along b", "lowest_plasmon_eV": null, "interband_onset_eV": null, "reflectance_percent": {"450 nm": 56, "550 nm": 54, "633 nm": 57, "650 nm": 57}, "permittivity_at_633_nm": {"ε1": -2.3, "ε2": 21}, "dip_in_reflectance": {"wavelength_nm": 510, "reflectance_percent": 52}, "interband_ε2": {"0.5 eV": 35, "0.75 eV": 32, "1 eV": 27, "1.25 eV": 25, "1.5 eV": 23, "2 eV": 20, "3 eV": 12, "5 eV": 4.2}, "plasmonic_quality_−ε1/ε2_at_633_nm": 0.11, "colour_CIELAB": {"L*": 79, "a*": 4, "b*": -1, "C*": 4}, "sunlight_absorbed_by_an_opaque_piece_percent": 42, "daylight_through_a_10_nm_film_percent": 25, "width_of_hyperbolic_range_eV": 0.0, "absorption_of_a_small_sphere_in_water_um2_per_um3": {"400 to 700 nm": 16, "700 to 1350 nm": 5.7}, "mean_interband_ε2_from_800_to_2500_nm": 29}, "ground_state": {"method": "r²SCAN", "program": "dft", "energy_above_hull_meV_per_atom": 71, "magnetic_order": "none"}, "notes_on_the_results": {"notes": ["The free electrons' plasma energy is 4.20 eV (3.8 along a, 5.1 along b and 3.5 along c). The plasmon is given for light polarised along b, where the crystal conducts best. That polarisation's ε₁ first rises through zero at 1.64 eV, but with an ε₂ of 18 that is too damped to count as a plasmon. That polarisation has no plasmon up to 24 eV.", "For light polarised along b, the ε₂ of the transitions between bands is already over 1 at 0.3 eV, the lowest energy that is looked at, so no onset is given.", "At 633 nm, by axis, ε is −1.5 + 25i along a, 1.4 + 20i along b and −6.9 + 17i along c. Depending on the polarisation, it reflects 58% along a, 52% along b and 61% along c, a contrast of 8 points by the unrounded values.", "The absorption of a small sphere of it in water has no strong, clear peak between 0.5 and 5 eV, but rises to 102 μm² per μm³ by 5 eV. The sphere's plasmon needs ε₁ near −3.5 and a small ε₂.", "From 0.62 eV to 2.15 eV, ε₁ is negative for one polarisation and positive for another, and that is the widest of several such stretches. But to count as hyperbolic it has to be larger in size than ε₂ in both, and no such range is 0.05 eV wide. Within that stretch it comes nearest at 0.83 eV, where ε is 0.04 + 33i along a, −34 + 34i along b and 9.5 + 34i along c."]}, "run_times": {"this_property": ["r²SCAN single point with independent-particle optics (8 atoms, 384 k-points, 96-point k-mesh for the optics, 128 bands, k·p interpolation between the k-points): 67 s on 4 vCPUs (AMD EPYC)."]}}